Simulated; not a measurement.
{"material": "amorphous SiO₂/largely crystalline HfO₂ with an oxide layer of 75% P and 25% Nd", "family": "dipole layers between amorphous silica and largely crystalline hafnia", "design": {"dopant": "P", "codopant": "Nd", "share": 25}, "added_cations_1e14_per_cm2": {"Nd": 1.81, "P": 5.44}, "method": "Learned potentials made this structure. NEP89 quenched the two films, and PET-MAD relaxed them, and then, with every mass set to 25 u, melted the middle of the stack at 5000 K, held it at 3200 K for 4.5 ps, cooled it to 1400 K in 9 ps and then to 100 K, and relaxed it. r²SCAN in our DFT code at 500 eV (PAW, Γ point, dipole correction) then relaxed it for up to 12 steps, towards 0.12 eV/Å. Atoms tagged 0 stayed where the potentials put them, and those tagged 2 moved as one body. The undoped stacks' and crystalline oxides' values were calculated beforehand in our DFT code, with the same PAW files. A threshold shift is the vacuum step of a blank, which is the same stack with a layer of HfO₂, less this stack's. The learned potential is poor for open 4f shells, so it melted La in place of Nd, and only the DFT relaxation tells the two apart. There Nd is trivalent, with its 4f electrons held in the core, so their levels are left out of the gap. In trials with P alone, no chain of bonds joined the silica to the hafnia in 3 of 16 cells. The shift of such a cell is that of two separate faces with the oxide between them, and not of a bonded gate stack.", "check_against_measurements": "This method missed its check: for six elements, differences between mean shifts were 0.32 V off, where 0.25 was allowed and predicting no change gives 0.44. That supports a large change's direction, and not its size. The other quantities are unchecked. No measured shift was compared for Nd. No measured shift was compared for P.", "limits": "There is no silicon channel, gate metal or fixed charge, and the layer was put at the interface by hand. The potentials have no explicit long-range electrostatics. PET-MAD's energies favour large dipoles more than r²SCAN's do, so it probably exaggerates differences between layers. The slab's free faces can set its gap. The melt's height is fixed by an assumed volume for each oxide, which the added thickness mostly repeats.", "note": "This is one small glass. Its step scatters from glass to glass by 0.6 to 1.2 V, depending on the layer, so only the mean of many is a prediction. A state's shares are as our DFT code divides it among the atoms, and another division would give other shares.", "caution": "Some of these results are doubtful; see the notes after them.", "zero_of_the_shifts": "The blank only adds HfO₂ to HfO₂, which should shift nothing, yet its vacuum step lies 0.26 ± 0.05 V from that of the stack with no layer, for an unknown cause. So the zero of these shifts is unsure by about that much, and those from the blank were mostly more negative than the measured ones.", "threshold_shift_of_all_cells_V": {"mean": -0.706, "standard_error": 0.099, "cells": 126, "mean_from_the_stack_with_no_layer": -0.432}, "r2SCAN": {"vacuum_step_hafnia_less_silica_eV": -2.478, "slab_gap_eV": 3.238, "highest_filled_state_shares": {"O": 0.96, "Si": 0.04, "Hf": 0.0, "Nd": 0.01, "P": 0.0}, "lowest_empty_state_shares": {"O": 0.39, "Si": 0.0, "Hf": 0.61, "Nd": 0.0, "P": 0.0}, "threshold_shift_V": 1.183, "largest_force_left_eV_per_angstrom": 0.062, "dopants": {"Nd": {"effective_coordination_number": 4.28, "oxygen_bond_angstrom": 2.323, "share_of_its_oxygens_on_Si": 0.4, "share_of_its_oxygens_on_Hf": 0.1}, "P": {"effective_coordination_number": 3.93, "oxygen_bond_angstrom": 1.536, "share_of_its_oxygens_on_Si": 0.33, "share_of_its_oxygens_on_Hf": 0.46}}, "Si_O_Si_bridges": 41, "oxygens_on_one_Si": 14, "O_O_bonds": 0}, "structure_from_the_learned_potentials": {"cell_angstrom": [10.5, 10.5, 30.0], "elements": "O O Si O O O O Si O O O Si O O O Si O Si Si O O O O O O O Si O Si Si O O O Si O O Si O Si O Si O O O O Si O O Si O Si O O O O Si O O Si O O Si Si O O Si Si O Si Si O O O O Hf O O O O O O O O O Hf Hf O Hf Hf O O Hf O Hf O O O Hf O Hf Hf O O O O O O Hf Hf O O O Hf Hf O O Hf O Hf O O Hf O O O Hf O O O O Hf Hf O Hf O O O Hf O O O O Hf Hf Nd P O O O P P O O O O O P Nd O O O O O O O P O O P O", "tags": "10001001100001100100101100100110101011111001100111110011100001001111001122121112221222121112211211212121222122111212121122221221111222112111212111111111111111111111111111", "positions_angstrom": [[6.42, 9.004, 9.884], [10.329, 9.98, 5.426], [3.38, 1.358, 6.129], [6.757, 5.049, 8.323], [0.57, 9.526, 10.059], [6.169, 8.656, 5.626], [4.841, 9.188, 7.808], [3.376, 8.6, 11.587], [5.028, 9.794, 14.859], [3.032, 5.545, 5.201], [8.821, 7.913, 5.502], [7.364, 7.682, 6.169], [7.902, 3.769, 6.354], [8.68, 7.517, 10.104], [3.198, 2.036, 10.462], [0.332, 0.782, 6.244], [10.494, 8.426, 7.534], [4.188, 2.061, 9.151], [10.331, 9.633, 8.624], [9.469, 2.91, 8.35], [8.946, 4.948, 10.166], [4.723, 3.605, 8.95], [5.065, 5.835, 10.182], [5.263, 0.836, 9.426], [10.488, 4.592, 6.646], [1.016, 7.548, 5.235], [9.985, 3.872, 9.573], [3.54, 8.05, 5.863], [9.413, 3.357, 6.79], [5.761, 8.974, 13.665], [8.616, 1.413, 11.673], [0.295, 0.471, 7.848], [0.006, 2.84, 10.702], [10.304, 8.426, 5.904], [3.19, 6.99, 11.582], [1.853, 0.997, 5.809], [0.595, 9.86, 11.642], [7.147, 9.708, 13.24], [3.525, 2.709, 11.935], [6.634, 3.816, 10.835], [2.21, 2.893, 14.681], [9.912, 2.078, 5.922], [6.963, 6.157, 5.866], [4.672, 8.891, 12.521], [0.82, 4.677, 9.115], [3.625, 4.202, 5.967], [1.872, 6.428, 7.366], [2.01, 9.268, 12.152], [7.793, 8.511, 9.186], [3.779, 9.218, 10.156], [5.9, 4.523, 9.614], [0.563, 0.951, 12.044], [3.558, 1.579, 7.736], [3.666, 2.724, 5.278], [3.367, 4.32, 11.629], [5.076, 9.723, 9.313], [4.945, 2.206, 12.463], [4.324, 0.111, 5.662], [2.386, 6.914, 5.883], [5.187, 4.408, 6.334], [7.48, 7.823, 7.769], [8.728, 9.604, 13.621], [4.714, 9.126, 6.207], [2.556, 3.998, 7.19], [8.954, 8.342, 14.645], [8.79, 6.268, 11.119], [4.147, 5.697, 11.496], [2.51, 2.408, 13.153], [6.7, 4.818, 6.712], [1.29, 4.928, 7.602], [9.856, 6.189, 12.272], [8.746, 9.792, 8.938], [6.448, 5.728, 24.735], [1.198, 8.482, 22.974], [3.323, 3.553, 17.627], [1.19, 5.755, 22.783], [8.354, 3.539, 19.754], [2.856, 10.424, 16.147], [5.098, 10.435, 19.857], [4.702, 8.484, 22.962], [4.701, 0.509, 22.777], [6.449, 0.478, 24.73], [1.805, 7.166, 18.3], [2.946, 5.73, 24.729], [9.951, 9.602, 23.272], [8.196, 1.765, 24.367], [5.417, 8.092, 18.79], [8.197, 7.014, 24.364], [1.381, 3.05, 20.116], [1.685, 2.137, 18.199], [8.174, 5.982, 20.273], [4.698, 1.767, 24.361], [4.697, 3.233, 22.972], [4.652, 1.689, 20.617], [2.564, 1.57, 20.754], [9.948, 8.167, 24.799], [4.451, 2.713, 18.973], [8.231, 1.798, 20.794], [6.446, 8.17, 24.786], [4.666, 8.59, 20.642], [4.698, 7.019, 24.356], [8.435, 8.519, 18.866], [6.446, 2.92, 24.796], [6.394, 2.349, 21.291], [1.194, 3.23, 22.971], [9.945, 5.725, 24.735], [8.204, 8.479, 22.974], [1.095, 10.494, 20.628], [9.943, 4.349, 23.264], [9.945, 2.918, 24.792], [1.922, 4.602, 18.842], [0.038, 7.317, 20.213], [8.525, 7.928, 20.767], [2.945, 4.35, 23.264], [0.795, 7.436, 14.526], [2.951, 8.169, 24.786], [10.481, 7.996, 18.262], [9.951, 0.477, 24.743], [1.027, 0.75, 16.879], [6.632, 8.739, 21.166], [2.946, 2.919, 24.791], [2.951, 9.602, 23.26], [8.204, 0.503, 22.786], [4.699, 5.754, 22.779], [2.856, 9.449, 21.148], [1.196, 1.766, 24.363], [2.952, 0.478, 24.728], [1.134, 1.838, 15.286], [5.083, 10.34, 17.246], [7.672, 0.649, 19.396], [3.814, 7.022, 18.017], [6.448, 4.351, 23.266], [8.194, 3.226, 22.972], [1.195, 7.016, 24.363], [9.827, 7.024, 16.514], [0.226, 9.236, 16.322], [8.195, 5.754, 22.782], [1.703, 6.044, 20.287], [2.594, 4.368, 21.176], [4.27, 5.283, 17.43], [1.194, 0.507, 22.782], [9.835, 9.564, 21.212], [6.455, 9.602, 23.261], [6.717, 9.781, 18.387], [6.992, 2.73, 12.873], [8.384, 0.947, 15.91], [5.158, 5.646, 12.837], [3.962, 8.214, 16.406], [6.281, 7.443, 14.056], [9.11, 4.875, 19.73], [10.29, 8.035, 15.44], [9.84, 3.027, 13.086], [7.288, 6.541, 11.895], [9.752, 9.335, 12.41], [7.625, 10.271, 16.587], [7.356, 5.122, 13.956], [6.57, 6.155, 13.204], [10.134, 5.181, 14.285], [3.532, 6.94, 20.161], [10.375, 1.714, 20.567], [7.534, 2.075, 15.416], [9.08, 0.378, 14.561], [10.315, 4.581, 20.808], [3.444, 2.904, 15.766], [9.544, 1.283, 16.855], [4.19, 9.723, 16.196], [1.594, 4.378, 14.662], [0.802, 9.872, 18.736], [9.959, 2.056, 11.929], [9.739, 5.289, 18.448]]}, "structure_after_r2SCAN": {"cell_angstrom": [10.5, 10.5, 30.0], "elements": "O O Si O O O O Si O O O Si O O O Si O Si Si O O O O O O O Si O Si Si O O O Si O O Si O Si O Si O O O O Si O O Si O Si O O O O Si O O Si O O Si Si O O Si Si O Si Si O O O O Hf O O O O O O O O O Hf Hf O Hf Hf O O Hf O Hf O O O Hf O Hf Hf O O O O O O Hf Hf O O O Hf Hf O O Hf O Hf O O Hf O O O Hf O O O O Hf Hf O Hf O O O Hf O O O O Hf Hf Nd P O O O P P O O O O O P Nd O O O O O O O P O O P O", "tags": "10001001100001100100101100100110101011111001100111110011100001001111001122121112221222121112211211212121222122111212121122221221111222112111212111111111111111111111111111", "positions_angstrom": [[6.427, 9.003, 9.884], [10.329, 9.98, 5.426], [3.38, 1.358, 6.129], [6.757, 5.049, 8.323], [0.646, 9.495, 10.01], [6.169, 8.656, 5.626], [4.841, 9.188, 7.808], [3.4, 8.58, 11.55], [5.139, 9.691, 14.77], [3.032, 5.545, 5.201], [8.821, 7.913, 5.502], [7.364, 7.682, 6.169], [7.902, 3.769, 6.354], [8.685, 7.505, 10.094], [3.186, 2.03, 10.414], [0.332, 0.782, 6.244], [10.494, 8.426, 7.534], [4.2, 2.058, 9.134], [10.331, 9.633, 8.624], [9.469, 2.91, 8.35], [8.914, 4.934, 10.084], [4.723, 3.605, 8.95], [5.06, 5.837, 10.157], [5.286, 0.844, 9.41], [10.488, 4.592, 6.646], [1.016, 7.548, 5.235], [9.989, 3.865, 9.562], [3.54, 8.05, 5.863], [9.413, 3.357, 6.79], [5.84, 8.847, 13.577], [8.568, 1.391, 11.637], [0.295, 0.471, 7.848], [-0.027, 2.852, 10.726], [10.304, 8.426, 5.904], [3.155, 6.979, 11.531], [1.853, 0.997, 5.809], [0.648, 9.824, 11.586], [7.223, 9.56, 13.124], [3.505, 2.711, 11.876], [6.632, 3.833, 10.841], [2.206, 2.652, 14.605], [9.912, 2.078, 5.922], [6.963, 6.157, 5.866], [4.734, 8.775, 12.455], [0.833, 4.661, 9.119], [3.625, 4.202, 5.967], [1.872, 6.428, 7.366], [2.068, 9.296, 12.143], [7.799, 8.509, 9.186], [3.789, 9.24, 10.141], [5.9, 4.524, 9.606], [0.514, 0.905, 11.994], [3.558, 1.579, 7.736], [3.666, 2.724, 5.278], [3.335, 4.324, 11.588], [5.092, 9.729, 9.302], [4.908, 2.214, 12.443], [4.324, 0.111, 5.662], [2.386, 6.914, 5.883], [5.187, 4.408, 6.334], [7.48, 7.823, 7.769], [8.797, 9.444, 13.497], [4.714, 9.126, 6.207], [2.556, 3.998, 7.19], [9.033, 8.158, 14.496], [8.789, 6.224, 11.066], [4.124, 5.693, 11.452], [2.421, 2.403, 13.02], [6.7, 4.818, 6.712], [1.29, 4.928, 7.602], [9.856, 6.071, 12.207], [8.756, 9.793, 8.966], [6.733, 5.436, 24.489], [1.483, 8.19, 22.728], [3.53, 3.259, 17.402], [1.475, 5.462, 22.537], [8.728, 3.271, 19.362], [2.993, 10.141, 16.129], [5.402, 10.142, 19.716], [4.987, 8.192, 22.716], [4.986, 0.217, 22.532], [6.734, 0.186, 24.484], [2.041, 6.812, 18.057], [3.231, 5.438, 24.483], [10.236, 9.31, 23.026], [8.481, 1.473, 24.121], [5.662, 7.788, 18.568], [8.482, 6.722, 24.118], [1.666, 2.724, 19.936], [1.884, 1.809, 18.04], [8.418, 5.673, 20.053], [4.983, 1.475, 24.115], [4.982, 2.941, 22.726], [4.938, 1.428, 20.384], [2.865, 1.256, 20.544], [10.233, 7.875, 24.553], [4.686, 2.385, 18.72], [8.515, 1.582, 20.522], [6.731, 7.877, 24.54], [4.936, 8.271, 20.412], [4.983, 6.727, 24.11], [8.678, 8.195, 18.647], [6.731, 2.627, 24.55], [6.687, 2.199, 21.001], [1.479, 2.938, 22.725], [10.23, 5.433, 24.489], [8.489, 8.187, 22.728], [1.367, 10.162, 20.366], [10.228, 4.057, 23.018], [10.23, 2.625, 24.546], [2.158, 4.267, 18.632], [0.314, 7.033, 20.031], [8.806, 7.636, 20.544], [3.23, 4.058, 23.018], [0.892, 7.27, 14.24], [3.236, 7.876, 24.54], [10.692, 7.57, 18.009], [10.236, 0.184, 24.498], [1.143, 0.439, 16.748], [6.906, 8.414, 20.933], [3.23, 2.626, 24.546], [3.236, 9.309, 23.015], [8.488, 0.211, 22.54], [4.984, 5.462, 22.533], [3.123, 9.137, 20.904], [1.481, 1.473, 24.118], [3.237, 0.185, 24.482], [1.265, 1.431, 15.108], [5.239, 10.049, 17.181], [7.937, 0.349, 19.226], [4.058, 6.711, 17.782], [6.733, 4.058, 23.02], [8.479, 2.934, 22.726], [1.48, 6.724, 24.117], [9.981, 6.701, 16.201], [0.339, 8.936, 16.162], [8.48, 5.461, 22.537], [1.956, 5.735, 20.039], [2.89, 4.074, 20.947], [4.498, 4.976, 17.187], [1.478, 0.215, 22.537], [10.114, 9.268, 20.984], [6.74, 9.31, 23.015], [6.953, 9.492, 18.209], [6.978, 2.691, 12.803], [8.507, 0.776, 15.767], [5.139, 5.634, 12.794], [4.165, 7.958, 16.216], [6.347, 7.333, 14.038], [9.406, 4.64, 19.486], [10.402, 7.809, 15.196], [9.798, 2.933, 13.106], [7.294, 6.495, 11.852], [9.813, 9.213, 12.287], [7.755, 10.077, 16.422], [7.343, 4.98, 13.852], [6.576, 6.065, 13.14], [10.191, 5.026, 14.157], [3.773, 6.637, 19.917], [10.646, 1.412, 20.38], [7.642, 1.898, 15.29], [9.201, 0.197, 14.438], [10.58, 4.304, 20.58], [3.542, 2.597, 15.561], [9.667, 1.087, 16.721], [4.343, 9.485, 16.107], [1.521, 4.081, 14.87], [1.016, 9.495, 18.53], [9.92, 2.011, 11.905], [10.068, 5.216, 18.265]]}, "notes_on_the_results": {"known_limit": "Where our DFT code holds a lanthanide's 4f shell in the core, it uses pslibrary's PAW files with an added f projector. That projector was set by agreement with VASP, so a repeat in VASP isn't wholly independent. "}, "run_times": ["melt and quench of 2 cells with the learned potential PET-MAD, 64 runs (170 atoms): 2,519 to 5,143 s each on 4 vCPUs (AMD EPYC, Intel Xeon).", "r²SCAN relaxation in our DFT code, 127 runs (170 atoms): 147 to 1,183 s each on 16 vCPUs (AMD EPYC, Intel Xeon).", "HSE06 single point in our DFT code, 4 runs (170 atoms): 701 to 963 s each on 16 vCPUs (Intel Xeon).", "r²SCAN relaxation in our DFT code (170 atoms): 905 s on 16 vCPUs (Intel Xeon)."]}